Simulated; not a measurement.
{"formula": "Li4RhSbO6", "space_group": "C2", "property": "lattice thermal conductivity", "of": {"temperature_K": 600}, "method": {"name": "the phonons' Boltzmann equation with three-phonon, four-phonon and isotope scattering, and wave-like tunnelling between branches, on forces from r²SCAN", "program": "The DFT code, phono3py 4.13 and FourPhonon 1.3, with our own scripts for the force constants", "known_error": "In our tests near 300 K, some in PBEsol, crystals that were too anharmonic for this method or had imaginary modes came out at 0.3 to 4 times the measured value."}, "notes": ["The crystal is taken as perfectly ordered, and any mixing of its elements on one kind of site, as in a solid solution, would usually lower the conductivity, and greatly if their masses differ widely.", "An element's sites are numbered in the order in which the structure lists them.", "Wavevectors q are in the reciprocal axes of the conventional cell.", "The values leave out spin–orbit coupling.", "The remaining notes are on the crystal's structure and ground state.", "In our tests on compounds of Rh, Ir, Pd, Pt or Au with oxygen or a halogen, the gap in r²SCAN was typically 30 to 50% narrower than HSE06's, which may itself be too wide."], "caution": "Some of these results are doubtful; see the notes after them.", "values": {"conductivity_W_per_m_K": null}, "structure": {"cell": {"a": 5.179, "b": 8.983, "c": 5.114, "beta": 109.58}, "sites": [["Li", "2a", 0, 0, 0], ["Li", "2a", 0, 0.32, 0], ["Li", "2a", 0, 0.6794, 0], ["Li", "2b", 0, 0.1633, 0.5], ["Rh", "2b", 0, 0.831, 0.5], ["Sb", "2b", 0, 0.4978, 0.5], ["O", "4c", 0.2289, 0.6594, 0.736], ["O", "4c", 0.2428, 0.4917, 0.2696], ["O", "4c", 0.2452, 0.341, 0.7341]], "relaxed_in": "r²SCAN", "starting_structure": "a calculated one from the Open Quantum Materials Database"}, "ground_state": {"method": "r²SCAN", "program": "dft", "energy_above_hull_meV_per_atom": 0, "magnetic_order": "none"}, "notes_on_the_results": {"notes": ["The conductivity isn't settled, since at 600 K the calculated widths of its phonons are on average 16.2% of their frequencies, counting none as over 100%, and we trust this perturbation theory only up to 8%. Without four-phonon scattering, whose calculated rates are unsure once they are so high, the mean width would be 5.7%. The fitted force constants give no imaginary phonon.", "The solution itself came to 1.99 W/(m K), as a mean over directions. That and the figures below may be far off, and count as no values. In our tests, crystals that were too anharmonic mostly came out at 0.4 to 0.9 times their measured conductivities, but CuI at 4 times. The force constants were fitted to the forces in 142 randomly displaced supercells, with Born charges found by perturbation theory with r²SCAN.", "By direction, the solution came to 2.16 W/(m K) along a, 2.16 along b and 1.72 along c, and its principal values are 1.66, 2.16 and 2.16. The lowest lies 1° from the normal to a and b.", "The heat capacity is 4.11 MJ/(m³ K). In displacements as large as classical thermal motion's, the cubic forces are 23% of the harmonic ones. The strongest bonds set that figure, which says little of a loosely held atom. Over all the modes, most of which carry little heat, the phonons' widths are on average 16.2% of their frequencies, and would be 5.7% without four-phonon scattering. Four-phonon collisions make 28% of the scattering of those that carry the heat.", "Half of the heat is carried by phonons below 67 cm⁻¹, and nine tenths below 304, in a spectrum that reaches 684. Half is carried by free paths of over 8.6 nm, in modes that hold 0.37% of the heat capacity. Half is carried by phonons that are faster than 3.8 km/s, and half by those that live longer than 1.9 ps. These medians follow whichever modes still carry the heat, so more scattering can raise them.", "By frequency, in steps of 100 cm⁻¹ from zero, the shares of the heat are 72, 15, 3, 1, 2 and 4%, with 3% above 600. By branch, counted from the lowest at each wavevector, the first 6 carry 15, 47, 24, 1, 0 and 1%, and the other 30 together 13%.", "These are the 8 modes with the largest shares of the heat on this mesh of 810 wavevectors, each with its number of equivalent wavevectors, its frequency, speed and lifetime, and their joint share: branch 2 at q = (0, 1/5, 0), ×2, 29 cm⁻¹, 3.9 km/s, 32 ps, 6.7%; branch 2 at q = (1/9, 1/5, 0), ×4, 43 cm⁻¹, 4.0 km/s, 11 ps, 4.2%; branch 2 at q = (0, 1/5, 1/9), ×4, 43 cm⁻¹, 4.0 km/s, 10 ps, 3.9%; branch 3 at q = (1/9, 0, 0), ×2, 52 cm⁻¹, 6.7 km/s, 4.6 ps, 2.8%; branch 3 at q = (0, 1/5, 0), ×2, 49 cm⁻¹, 6.5 km/s, 4.8 ps, 2.8%; branch 1 at q = (1/9, 0, −1/9), ×2, 35 cm⁻¹, 3.9 km/s, 12 ps, 2.6%; branch 3 at q = (0, 0, 1/9), ×2, 46 cm⁻¹, 5.8 km/s, 5.1 ps, 2.4%; branch 2 at q = (1/9, 0, −1/9), ×2, 36 cm⁻¹, 4.2 km/s, 7.8 ps, 1.9%. The modes nearest Γ also stand for the longer waves that the mesh misses, so their shares, and those of the lowest frequencies, depend on the mesh. The four-phonon rates are sampled at random, so the lifetime and share of a mode that is scattered mostly that way can be far off.", "It would be 35% higher without four-phonon scattering, the same with one isotope of each element, and the same by relaxation times. Tunnelling between modes gives 40% of it, or 0.79 W/(m K), which is left out of the shares of the heat above. Our own correction for the longest sound waves, which phono3py's mesh samples poorly, gives 10% of the conductivity. In grains of 100 nm, whose walls scatter every phonon, it is 1.80 W/(m K), or 90% as much. That includes 0.79 W/(m K) of tunnelling, which was calculated again with the walls' scattering added to the modes' widths. Of the heat in those grains, tunnelling aside, half is carried below 74 cm⁻¹ and nine tenths below 426, and the lowest three branches carry 82%. With tunnelling, the conductivity within such a grain is 1.99 W/(m K) along a, 1.88 along b and 1.58 along c. Tunnelling isn't calculated again for the mean values without four-phonon scattering and with one isotope of each element, but is held at 0.79 W/(m K).", "By the fitted force constants, the lowest optical mode at Γ is 147 cm⁻¹, with 83% of its kinetic energy on Li (52% on Li1 and 17% on Li3); and the lowest mode of the waves that double the cell, at q = (0, 0, 1/2), is 74 cm⁻¹, moving the atoms mostly along b, with 39% of its kinetic energy on Sb, 33% on Rh and 26% on O. A mode can be low because its atoms are heavy, so these shares needn't show which atom is held most loosely.", "At 600 K its phonons are strongly damped. Heat then also shifts their frequencies, which is left out, and can change the value by a third or more.", "A separate calculation of its harmonic spectrum, by frozen waves, found no imaginary mode at its own wavevectors."]}, "run_times": {"this_property": ["Drawing of randomly displaced supercells: 2 s on 4 vCPUs (AMD EPYC).", "r²SCAN single point, 126 runs: from 9 s (36 atoms, 2×2×2 k-mesh) to 33 s (48 atoms, 12 k-points) on 4 vCPUs (Intel Xeon), summing to 41 min.", "r²SCAN single point, 20 runs (60 atoms): from 6 s to 14 s (both of those: 12 k-points) on 16 vCPUs (Intel Xeon), summing to 3.0 min.", "r²SCAN DFPT permittivity and Born charges with their ground state (12 atoms, 135 k-points, further k-points of its own for the field's response): 11 s on 16 vCPUs (Intel Xeon).", "phono3py and FourPhonon, phonon Boltzmann transport with three-phonon scattering and randomly sampled four-phonon processes, after a fit of force constants to given forces (12 atoms, 810 three-phonon q-points): 8.2 min on 16 vCPUs (AMD EPYC).", "Together these used 5.8 vCPU-hours."]}}